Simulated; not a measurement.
{"formula": "HfPd5", "space_group": "C2/m", "property": "relaxed structure and formation energy", "method": {"name": "r²SCAN", "program": "dft", "known_error": "On alloys and other crystals with few anions or none in our tests, it missed measured formation enthalpies by 0.05 eV per atom and volumes by 1.5% on average. Its competing phases and elements may have used any of our builds. Put on one zero, their energies agreed within 0.13 meV per atom in nine of ten, but about one magnetic run in fifty ended in another state."}, "notes": ["A learned potential took the relaxation's first steps, and DFT finished it. No distortion of lower symmetry was looked for, except any that an order of spins or orbitals brings, so the crystal may be unstable against one.", "The values with spin–orbit coupling rest on a further run, with no atom moved. All the others leave it out.", "The hull is built from a list of measured and predicted phases of these elements, in the same method. Most of those were relaxed by a learned potential and then loosely by DFT, which in a few left the potential's cell as it was.", "In our tests the cohesive energies of 22 transition metals missed by 0.4 eV per atom on average, and a compound carries its elements' errors in proportion.", "The states at the Fermi level are averaged over about 0.1 eV.", "A label such as Pd1 counts that element's sites, in the structure's order.", "The formation energy is relative to hcp Hf and fcc Pd (ferromagnetic in r²SCAN, unlike the real metal; the moments lower that metal by about 10 meV per Pd atom)."], "values": {"formation_energy_eV_per_atom": -0.619, "energy_above_hull_meV_per_atom": 21, "cohesive_energy_eV_per_atom": 5.1, "band_gap_eV": 0.0, "states_at_fermi_level_per_eV_per_atom": 0.35, "unenhanced_sommerfeld_coefficient_mJ_per_K2_per_mol_of_atoms": 0.83, "density_g_per_cm3": 12.64, "volume_Å3_per_atom": 15.56, "magnetic_order": "none", "formation_energy_with_spin_orbit_eV_per_atom": -0.618, "band_gap_with_spin_orbit_eV": 0.0, "states_at_fermi_level_with_spin_orbit_per_eV_per_atom": 0.36, "dimensions_of_bonding": 3, "is_polar": false, "nearest_neighbours_Å": {"Pd–Pd": 2.78, "Hf–Pd": 2.79}, "neighbours": {"Hf": "12 Pd (4 at 2.79, 6 at 2.80 and 2 at 2.82 Å) [cuboctahedron]", "Pd1": "10 Pd (4 at 2.79, 4 at 2.80 and 2 at 2.82 Å) and 2 Hf at 2.80 Å [cuboctahedron]", "Pd2": "9 Pd at 2.78 to 2.84 Å and 3 Hf (2 at 2.80 and 1 at 2.82 Å) [cuboctahedron]", "Pd3": "10 Pd at 2.78 to 2.85 Å and 2 Hf at 2.79 Å [cuboctahedron]"}, "shortest_distances_of_other_pairs_Å": {"Hf–Hf": 3.95}, "lowest_mixture_of_other_formulas": [{"formula": "HfPd8", "space_group": "I4/mmm", "share_of_atoms": 0.6, "formation_energy_eV_per_atom": -0.453, "structure_is_from": "Alexandria"}, {"formula": "HfPd3", "space_group": "P6_3/mmc", "share_of_atoms": 0.4, "formation_energy_eV_per_atom": -0.881, "structure_is_from": "the Materials Project"}], "energy_above_that_mixture_meV_per_atom": 5}, "structure": {"cell": {"a": 8.86, "b": 3.954, "c": 5.604, "beta": 107.98}, "sites": [["Hf", "2a", 0, 0, 0], ["Pd", "2c", 0, 0, 0.5], ["Pd", "4i", 0.3349, 0, 0.1709], ["Pd", "4i", 0.3346, 0, 0.6724]], "relaxed_in": "r²SCAN", "before_relaxation": {"source": "a calculated one from the Alexandria database", "space_group": "C2/m", "cell": {"a": 8.933, "b": 3.978, "c": 5.667, "beta": 107.94}, "sites": [["Hf", "2a", 0, 0, 0], ["Pd", "2c", 0, 0, 0.5], ["Pd", "4i", 0.3351, 0, 0.1701], ["Pd", "4i", 0.3349, 0, 0.6725]]}}, "notes_on_the_results": {"notes": ["The crystal lies 21 meV per atom above another structure of this formula, one from the Materials Project in space group Cmmm. That structure has a formation energy of −0.640 eV per atom and 15.6 Å³ per atom, and is listed with 6 atoms in its primitive cell. On its own mesh of k-points, that structure's gap is zero in r²SCAN.", "No lower state came from starting with parallel spins."]}, "run_times": {"relaxation_and_ground_state": ["The learned potential PET-MAD, first guess at the structure, which DFT may not use (6 atoms): 12 s on 4 vCPUs (AMD EPYC).", "r²SCAN single point, 5 runs (6 atoms): from 8 s (405 k-points, light settings) to 18 s (972 k-points) on 4 vCPUs (AMD EPYC), summing to 61 s.", "r²SCAN relaxation (6 atoms, 480 k-points, 5 steps): 10 s on 16 vCPUs (AMD EPYC).", "r²SCAN single point with band energies (6 atoms, 480 k-points, bands at 598 k-points): 18 s on 16 vCPUs (AMD EPYC).", "r²SCAN single point with density of states (6 atoms, 240 k-points, 1,920-point k-mesh for the density of states): 10 s on 16 vCPUs (AMD EPYC).", "r²SCAN+SOC single point with density of states (6 atoms, 240 k-points, 1,920-point k-mesh for the density of states): 21 s on 16 vCPUs (AMD EPYC).", "Together these used 21 vCPU-minutes."]}}